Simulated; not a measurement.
{"formula": "Ba4Sr5", "space_group": "P6_3/mcm", "property": "relaxed structure and formation energy", "method": {"name": "r²SCAN", "program": "dft", "known_error": "On alloys and other crystals with few anions or none in our tests, it missed measured formation enthalpies by 0.05 eV per atom and volumes by 1.5% on average. Its competing phases and elements may have used any of our builds. Put on one zero, their energies agreed within 0.13 meV per atom in nine of ten, but about one magnetic run in fifty ended in another state."}, "notes": ["A learned potential took the relaxation's first steps, and DFT finished it. No distortion of lower symmetry was looked for, except any that an order of spins or orbitals brings, so the crystal may be unstable against one.", "The hull is built from a list of measured and predicted phases of these elements, in the same method. Most of those were relaxed by a learned potential and then loosely by DFT, which in a few left the potential's cell as it was.", "The states at the Fermi level are averaged over about 0.1 eV.", "A label such as Ba1 counts that element's sites, in the structure's order.", "The formation energy is relative to bcc Ba and fcc Sr (ferromagnetic in r²SCAN, unlike the real metal; the moments lower that metal by about 8 meV per Sr atom)."], "caution": "Some of these results are doubtful; see the notes after them.", "values": {"formation_energy_eV_per_atom": 0.007, "energy_above_hull_meV_per_atom": 21, "cohesive_energy_eV_per_atom": 1.9, "band_gap_eV": 0.0, "states_at_fermi_level_per_eV_per_atom": 0.75, "unenhanced_sommerfeld_coefficient_mJ_per_K2_per_mol_of_atoms": 1.76, "density_g_per_cm3": 3.0, "volume_Å3_per_atom": 60.82, "magnetic_order": "ferrimagnetic", "kind_of_order_is_decided_in_this_method": true, "net_moment_μB_per_formula_unit": 0.14, "dimensions_of_bonding": 3, "is_polar": false, "nearest_neighbours_Å": {"Ba–Sr": 4.01, "Ba–Ba": 4.2, "Sr–Sr": 4.2}, "neighbours": {"Ba1": "8 Ba (2 at 4.20 and 6 at 4.66 Å) and 6 Sr at 4.60 Å", "Ba2": "9 Sr at 4.01 to 4.57 Å and 2 Ba at 4.66 Å", "Sr1": "8 Sr (2 at 4.20 and 6 at 4.59 Å) and 6 Ba at 4.57 Å", "Sr2": "7 Ba at 4.01 to 4.60 Å and 4 Sr at 4.59 Å"}, "lowest_mixture_of_other_formulas": [{"formula": "BaSr17", "space_group": "C2/m", "share_of_atoms": 0.52, "formation_energy_eV_per_atom": -0.006, "structure_is_by_analogy": true}, {"formula": "Ba13Sr2", "space_group": "P-1", "share_of_atoms": 0.479, "formation_energy_eV_per_atom": -0.022, "structure_is_from": "Alexandria"}], "energy_above_that_mixture_meV_per_atom": 21}, "structure": {"cell": {"a": 12.265, "c": 8.404}, "sites": [["Ba", "2b", 0, 0, 0], ["Ba", "6g", 0.3391, 0, 0.25], ["Sr", "4d", "1/3", "2/3", 0], ["Sr", "6g", 0.666, 0, 0.25]], "relaxed_in": "r²SCAN", "before_relaxation": {"source": "a calculated one from the Alexandria database", "space_group": "P6_3/mcm", "cell": {"a": 12.106, "c": 8.253}, "sites": [["Ba", "2b", 0, 0, 0], ["Ba", "6g", 0.3282, 0, 0.25], ["Sr", "4d", "1/3", "2/3", 0], ["Sr", "6g", 0.6591, 0, 0.25]]}}, "notes_on_the_results": {"notes": ["Another structure of this formula, one from Alexandria in space group I4/mmm, is level with the crystal, and has nearly the same volume.", "DFT often gives a metal weak moments that the real one lacks, so this one's may not be real.", "In its magnetic order, a distortion strains the crystal by up to 0.5% and shifts atoms by up to 0.04 Å, which is averaged out in the structure that is given."]}, "run_times": {"relaxation_and_ground_state": ["The learned potential PET-MAD, first guess at the structure, which DFT may not use (18 atoms): 14 s on 4 vCPUs (AMD EPYC).", "r²SCAN single point, 2 runs (18 atoms): 29 s (45 k-points, light settings) and 57 s (12 k-points, spin-polarised) on 4 vCPUs (Intel Xeon).", "r²SCAN single point, 18 runs (spin-polarised, light settings): from 36 s (18 atoms, 54 k-points) to 5.7 min (36 atoms, 36 k-points) on 16 vCPUs (Intel Xeon), summing to 37 min.", "r²SCAN relaxation, 4 runs (spin-polarised): from 68 s (18 atoms, 45 k-points, 6 steps) to 2.7 min (36 atoms, 40 k-points, 4 steps) on 16 vCPUs, summing to 8.0 min.", "r²SCAN single point with band energies (36 atoms, 40 k-points, bands at 42 k-points, spin-polarised): 5.3 min on 16 vCPUs (Intel Xeon).", "Together these used 13 vCPU-hours."]}}